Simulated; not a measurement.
{"formula": "Hg2P2Se6", "space_group": "C2/c", "property": "Bader charges", "method": {"name": "r²SCAN+rVV10, with Bader's analysis of the density", "program": "our DFT code", "known_error": "In our tests on over 100 crystals, our DFT code's and VASP's mean charges of an element differed by 0.01 e in the median, and by about 0.3 e at most, in perchlorates, where our DFT code's match a calculation with all the electrons."}, "notes": ["A Bader charge is not an oxidation state: in a salt it's usually smaller, and in an alloy it also counts how the atoms share the space.", "Our own script averages the atoms' charges, and gives any maximum of the density on a bond between two like atoms of a non-metal or metalloid to those atoms.", "The values leave out spin–orbit coupling.", "The remaining notes are on the crystal's structure and ground state.", "The gap in r²SCAN+rVV10 is typically 20 to 30% too narrow, by our tests."], "values": {"mean_charges_e": {"Hg": 0.45, "P": 0.41, "Se": -0.29}, "mean_basin_volumes_Å3": {"Hg": 23.7, "P": 15.0, "Se": 29.5}}, "structure": {"cell": {"a": 6.572, "b": 11.445, "c": 13.691, "beta": 98.28}, "sites": [["Hg", "8f", 0.1765, 0.0918, 0.4393], ["P", "8f", 0.206, 0.2339, 0.9168], ["Se", "8f", 0.1188, 0.4186, 0.1227], ["Se", "8f", 0.1279, 0.1996, 0.6124], ["Se", "8f", 0.2142, 0.1096, 0.1583]], "relaxed_in": "r²SCAN+rVV10", "starting_structure": "a measured one from the Crystallography Open Database"}, "ground_state": {"method": "r²SCAN+rVV10", "program": "our DFT code", "energy_above_hull_meV_per_atom": 0, "magnetic_order": "none"}, "run_times": {"this_property": ["Our DFT code, r²SCAN+rVV10 single point with Bader charges (20 atoms, 105 k-points): 27 s on 16 vCPUs (AMD EPYC)."]}}